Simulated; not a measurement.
{"formula": "FrYbS2", "space_group": "R-3m", "property": "plasma frequency and Fermi velocity", "method": {"name": "r²SCAN+rVV10", "program": "The DFT code and BoltzTraP2 26.3.1", "known_error": "In our tests on 28 metals, its plasma frequencies missed the measured ones by 13% in the median and were mostly too high, most of all in the magnets Fe and FeSn, at 1.7 and 2.6 times the measured."}, "notes": ["BoltzTraP2 interpolated the bands from 713 irreducible k-points. The sums over the Fermi surface are at 300 K, without spin–orbit coupling, averaged over magnetic domains. The plasma frequency is Drude's, unscreened. All electrons are taken to have one mean free path λ, which isn't calculated. Correlations that make electrons heavier are left out.", "These are the figures of the magnetic order that is given, and can change much with that order.", "The remaining notes are on the crystal's structure and ground state.", "Nearly all the compounds of Fr from which the hull is built are copies of like elements' compounds, so a missing competing phase is likelier than usual.", "r²SCAN binds trivalent Yb too weakly, by about 0.6 eV for each Yb atom beyond its usual error, and divalent YbCl₂ by 0.4, in our tests against measurement. It also puts Yb's filled 4f levels too high, which narrows the gap of a compound of divalent Yb or closes it.", "r²SCAN+rVV10 can give a metal moments that are too large, or that the real one lacks, and can choose the wrong order."], "caution": "Some of these results are doubtful; see the notes after them.", "structure": {"cell": {"a": 4.056, "c": 24.206}, "sites": [["Fr", "3a", 0, 0, 0], ["Yb", "3b", 0, 0, 0.5], ["S", "6c", 0, 0, 0.2248]], "relaxed_in": "r²SCAN+rVV10", "starting_structure": "a guess, made by putting other elements into another crystal's structure, with its cell estimated from like compounds, by learned potentials and a fit to DFT's volumes"}, "values": {"plasma_frequency_eV": 0.53, "rms_fermi_velocity_1e5_m_per_s": 0.98, "resistivity_times_mean_free_path_1e-16_ohm_m2": 226, "lowest_plasma_frequency_eV": 0.16, "highest_plasma_frequency_eV": 0.64, "resistivity_times_mean_free_path_along_best_axis_1e-16_ohm_m2": 160, "resistivity_times_mean_free_path_along_worst_axis_1e-16_ohm_m2": null}, "ground_state": {"method": "r²SCAN+rVV10", "program": "dft", "energy_above_hull_meV_per_atom": 0, "magnetic_order": "antiferromagnetic"}, "notes_on_the_results": {"notes": ["The plasma frequency is 0.64 eV in the ab plane and 0.16 along c, with a root mean square of 0.53. On their own k-mesh, these sums have 0.33 states per eV and atom at the Fermi level.", "The resistivity times λ is 160 × 10⁻¹⁶ Ω m² in the ab plane and 1300 along c, with a harmonic mean of 226. A product of over 999 isn't given as a value, since it is only rough, and the k-mesh's noise can make it far too low.", "A plasma frequency under 0.2 eV may be mostly the k-mesh's noise.", "The remaining notes are on the crystal's structure and ground state.", "With an open 4f shell on Yb, the crystal may really have a gap: in our tests r²SCAN left none in NaYbS₂, to which HSE06 gave 2.2 eV.", "Spin–orbit coupling takes the ground state's density of states at the Fermi level from 0.37 to 1.09 per eV per atom. So large a change may come from a sharp peak, and is then unreliable."]}, "run_times": {"this_property": ["r²SCAN+rVV10 single point with band energies, 5 runs (8 atoms, 1,024 k-points, spin-polarised): from 77 s (bands at 282 k-points) to 3.3 min (bands at 320 k-points) on 16 vCPUs, summing to 12 min.", "BoltzTraP2, band interpolation and Boltzmann transport, 3 runs (8 atoms, 8 bands): from 4 s (104 irreducible k-points) to 4 s (713 irreducible k-points) on 4 vCPUs (Intel Xeon), summing to 12 s.", "Together these used 3.3 vCPU-hours."]}}